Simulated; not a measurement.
{"formula": "C18H10CrN2O6", "space_group": "P-1", "property": "electric field gradients and quadrupole couplings", "method": {"name": "r²SCAN+rVV10", "program": "dft", "known_error": "In our tests on 74 crystals, 83 quadrupole couplings of various elements lay typically 10% from the measured ones, and within 25% four times in five, though small ones can be far off."}, "notes": ["The gradients are for atoms at rest. Vzz is the tensor's principal value of largest size. A coupling is the size of eQVzz/h, for the isotope's tabulated quadrupole moment Q (Stone, IAEA, INDC(NDS)-0833, 2021). A site's number counts its element's sites in the structure's order.", "Our tests had no ²H, and no ¹⁴N in a molecule. Where water or a CH₃, NH₃ or NH₄ group turns, a measured coupling is an average, and can be far smaller."], "caution": "Some of these results are doubtful; see the notes after them.", "structure": {"cell": {"a": 8.963, "b": 9.342, "c": 9.79, "alpha": 94.34, "beta": 92.75, "gamma": 98.84}, "sites": [["N", "2i", 0.1557, 0.2243, 0.2945], ["N", "2i", 0.1795, 0.1421, 0.403], ["H", "2i", 0.0699, 0.6579, 0.4831], ["H", "2i", 0.077, 0.6428, 0.842], ["H", "2i", 0.0728, 0.5164, 0.6981], ["H", "2i", 0.0861, 0.4877, 0.2], ["H", "2i", 0.3125, 0.7722, 0.2607], ["H", "2i", 0.3011, 0.0455, 0.6323], ["H", "2i", 0.326, 0.9775, 0.1512], ["H", "2i", 0.4051, 0.5881, 0.3941], ["H", "2i", 0.3903, 0.8591, 0.7653], ["H", "2i", 0.4413, 0.6289, 0.6482], ["Cr", "2i", 0.2422, 0.2466, 0.9819], ["C", "2i", -0.0047, 0.4172, 0.2429], ["C", "2i", 0.0105, 0.2901, 0.461], ["C", "2i", 0.0415, 0.2765, 0.9448], ["C", "2i", 0.0518, 0.3156, 0.333], ["C", "2i", 0.0822, 0.1746, 0.5106], ["C", "2i", 0.1757, 0.0538, 0.9082], ["C", "2i", 0.2112, 0.1698, 0.176], ["C", "2i", 0.249, 0.0291, 0.3544], ["C", "2i", 0.2687, 0.0461, 0.2168], ["C", "2i", 0.2845, 0.3195, 0.8147], ["C", "2i", 0.2996, 0.922, 0.4374], ["C", "2i", 0.3137, 0.4293, 0.0739], ["C", "2i", 0.3308, 0.7921, 0.371], ["C", "2i", 0.3231, 0.9454, 0.5802], ["C", "2i", 0.3818, 0.6878, 0.4466], ["C", "2i", 0.374, 0.8403, 0.6549], ["C", "2i", 0.403, 0.7113, 0.589], ["C", "2i", 0.439, 0.2021, 0.993], ["O", "2i", 0.0798, 0.7105, 0.0899], ["O", "2i", 0.0706, 0.1137, 0.6152], ["O", "2i", 0.136, 0.9355, 0.8661], ["O", "2i", 0.3113, 0.37, 0.7128], ["O", "2i", 0.3647, 0.5387, 0.1324], ["O", "2i", 0.4407, 0.8271, 1.0055]], "relaxed_in": "r²SCAN+rVV10", "starting_structure": "a measured one from the Crystallography Open Database"}, "values": {"sites": {"N1": {"Vzz_1e21_V_per_m2": -8.42, "asymmetry": 0.8, "Vzz_axis": "at 84° to its shortest bond (to C)", "isotope": "14N", "quadrupole_coupling_size_MHz": 4.16, "highest_NQR_line_MHz": 3.95}, "N2": {"Vzz_1e21_V_per_m2": -8.95, "asymmetry": 0.64, "Vzz_axis": "at 81° to its shortest bond (to C)", "isotope": "14N", "quadrupole_coupling_size_MHz": 4.43, "highest_NQR_line_MHz": 4.03}, "H1": {"Vzz_1e21_V_per_m2": 2.97, "asymmetry": 0.08, "isotope": "2H", "quadrupole_coupling_size_MHz": 0.205, "highest_NQR_line_MHz": 0.158}, "H2": {"Vzz_1e21_V_per_m2": 2.77, "asymmetry": 0.02, "isotope": "2H", "quadrupole_coupling_size_MHz": 0.192, "highest_NQR_line_MHz": 0.145}, "H3": {"Vzz_1e21_V_per_m2": 2.78, "asymmetry": 0.05, "isotope": "2H", "quadrupole_coupling_size_MHz": 0.192, "highest_NQR_line_MHz": 0.146}, "H4": {"Vzz_1e21_V_per_m2": 2.81, "asymmetry": 0.04, "isotope": "2H", "quadrupole_coupling_size_MHz": 0.194, "highest_NQR_line_MHz": 0.147}, "H5": {"Vzz_1e21_V_per_m2": 2.85, "asymmetry": 0.07, "isotope": "2H", "quadrupole_coupling_size_MHz": 0.197, "highest_NQR_line_MHz": 0.151}, "H6": {"Vzz_1e21_V_per_m2": 2.87, "asymmetry": 0.09, "isotope": "2H", "quadrupole_coupling_size_MHz": 0.198, "highest_NQR_line_MHz": 0.153}, "H7": {"Vzz_1e21_V_per_m2": 2.94, "asymmetry": 0.09, "isotope": "2H", "quadrupole_coupling_size_MHz": 0.203, "highest_NQR_line_MHz": 0.157}, "H8": {"Vzz_1e21_V_per_m2": 2.91, "asymmetry": 0.06, "isotope": "2H", "quadrupole_coupling_size_MHz": 0.201, "highest_NQR_line_MHz": 0.154}, "H9": {"Vzz_1e21_V_per_m2": 2.89, "asymmetry": 0.06, "isotope": "2H", "quadrupole_coupling_size_MHz": 0.2, "highest_NQR_line_MHz": 0.153}, "H10": {"Vzz_1e21_V_per_m2": 2.87, "asymmetry": 0.06, "isotope": "2H", "quadrupole_coupling_size_MHz": 0.198, "highest_NQR_line_MHz": 0.152}, "Cr": {"Vzz_1e21_V_per_m2": 0.71, "asymmetry": 0.86, "isotope": "53Cr", "quadrupole_coupling_size_MHz": 2.56, "highest_NQR_line_MHz": 1.43}, "C1": {"Vzz_1e21_V_per_m2": 1.33, "asymmetry": 0.26}, "C2": {"Vzz_1e21_V_per_m2": -0.99, "asymmetry": 0.88}, "C3": {"Vzz_1e21_V_per_m2": -6.97, "asymmetry": 0.05}, "C4": {"Vzz_1e21_V_per_m2": -3.89, "asymmetry": 0.28}, "C5": {"Vzz_1e21_V_per_m2": -3.5, "asymmetry": 0.48}, "C6": {"Vzz_1e21_V_per_m2": -6.97, "asymmetry": 0.06}, "C7": {"Vzz_1e21_V_per_m2": -5.54, "asymmetry": 0.6}, "C8": {"Vzz_1e21_V_per_m2": -3.54, "asymmetry": 0.39}, "C9": {"Vzz_1e21_V_per_m2": 1.33, "asymmetry": 0.75}, "C10": {"Vzz_1e21_V_per_m2": -6.53, "asymmetry": 0.05}, "C11": {"Vzz_1e21_V_per_m2": 2.04, "asymmetry": 0.92}, "C12": {"Vzz_1e21_V_per_m2": -6.93, "asymmetry": 0.02}, "C13": {"Vzz_1e21_V_per_m2": 3.13, "asymmetry": 0.19}, "C14": {"Vzz_1e21_V_per_m2": 3.27, "asymmetry": 0.2}, "C15": {"Vzz_1e21_V_per_m2": 3.07, "asymmetry": 0.07}, "C16": {"Vzz_1e21_V_per_m2": 3.12, "asymmetry": 0.04}, "C17": {"Vzz_1e21_V_per_m2": 3.33, "asymmetry": 0.12}, "C18": {"Vzz_1e21_V_per_m2": -6.86, "asymmetry": 0.05}, "O1": {"Vzz_1e21_V_per_m2": -1.3, "asymmetry": 0.75, "isotope": "17O", "quadrupole_coupling_size_MHz": 0.802, "highest_NQR_line_MHz": 0.221}, "O2": {"Vzz_1e21_V_per_m2": -14.8, "asymmetry": 0.07, "isotope": "17O", "quadrupole_coupling_size_MHz": 9.19, "highest_NQR_line_MHz": 2.75}, "O3": {"Vzz_1e21_V_per_m2": -1.54, "asymmetry": 0.4, "isotope": "17O", "quadrupole_coupling_size_MHz": 0.956, "highest_NQR_line_MHz": 0.279}, "O4": {"Vzz_1e21_V_per_m2": 0.41, "asymmetry": 0.79, "isotope": "17O", "quadrupole_coupling_size_MHz": 0.256, "highest_NQR_line_MHz": 0.07}, "O5": {"Vzz_1e21_V_per_m2": -1.37, "asymmetry": 0.14, "isotope": "17O", "quadrupole_coupling_size_MHz": 0.85, "highest_NQR_line_MHz": 0.254}, "O6": {"Vzz_1e21_V_per_m2": -1.02, "asymmetry": 0.56, "isotope": "17O", "quadrupole_coupling_size_MHz": 0.629, "highest_NQR_line_MHz": 0.179}}}, "ground_state": {"method": "r²SCAN+rVV10", "program": "dft", "energy_above_hull_meV_per_atom": 376, "magnetic_order": "none"}, "notes_on_the_results": {"notes": ["By Löwdin's projections, N1's p orbital along the axis of Vzz holds 1.51 electrons, and the two across it 1.12 each on average; N2's p orbital along the axis of Vzz holds 1.53 electrons, and the two across it 1.13 each on average. These counts move charge from anions to cations, so they compare only between sites with like neighbours, and to about 0.03 electron. In our tests such counts followed large changes of a gradient, but not always those of about 10%.", "Where the asymmetry is near 1, Vzz's sign and axis say little.", "The remaining notes are on the crystal's structure and ground state.", "Its volume ends 7% smaller than in the measured structure from which it began. The calculation leaves out thermal and zero-point expansion.", "In our tests on crystals of molecules, so narrow a gap in r²SCAN+rVV10 was typically 25 to 40% narrower than HSE06's."]}, "run_times": {"this_property": ["r²SCAN+rVV10 single point with electric field gradients (74 atoms, 60 k-points): 86 s on 16 vCPUs (Intel Xeon).", "r²SCAN+rVV10 single point (74 atoms, 60 k-points): 2.1 min on 16 vCPUs (Intel Xeon).", "Together these used 57 vCPU-minutes."]}}